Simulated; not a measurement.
{"step": "SiH2OC(CH3)(CHC(CH3)(O))* → acac* + SiH2*", "abbreviations": {"acac": "acetylacetonate, C5H7O2"}, "face": "CoSi(100)", "about": "Part of a network of reactions for the thermal atomic layer deposition of CoSi on itself. The slab was cut from the crystal at rev-vdW-DF2's lattice (a = 4.419 Å), and is 7.5 Å thick, with its lowest 50% of atoms held and Co and Si outermost. In rev-vdW-DF2 it had the lowest surface energy, by only 1 to 3%, of 29 endings of 6 low-index faces that aren't polar, each in its smallest cell, at chemical potentials midway between those of the film's equilibria with its two neighbouring solids. In rev-vdW-DF2's tests of this slab with Cl, CO and an adatom, a finer k-mesh than the energies' moved an energy of adsorption by up to 0.008 eV (0.5%), a wider cell (where the site was the same) by 0.005 eV (0.3%), and more held layers by 0.01 eV (0.7%), where the percentages are of those energies' mean size. The clean slab has no moment in rev-vdW-DF2, but r²SCAN+rVV10 has a magnetic state that is 20 meV an atom lower, which isn't used.", "method": "Plane-wave PAW DFT in our DFT code. rev-vdW-DF2 made the structures and vibrations, from starts that learned potentials proposed, and r²SCAN+rVV10, optB88-vdW and RPBE are single points on those structures. optB88-vdW is close kin to rev-vdW-DF2, so their agreement shows little, and RPBE has no dispersion, so it binds large fragments too weakly. A star marks what is adsorbed. Each fragment is alone in its cell on a clean face, where a film that grows is crowded and rough. Energies are electronic, with no zero-point energy unless they say so. The slab is Co48Si48, with its lowest 48 atoms held, in a cell of 1.17 nm² by 25 Å, with a dipole correction. Its k-mesh is 2×2 shifted for structures and 3×3 for energies, which are extrapolated from a Gaussian smearing of 0.2 eV. Each energy had a search for lower electronic states. rev-vdW-DF2's also tested for a magnet, and the other methods have spin only where it found one. Wavenumbers are with the slab held still, so by the reduced mass the stretch of a bond to one of its atoms is too low, by up to about half where that atom is much the lighter. Reactants and products are each at their lowest found, and apart, from runs that aren't among those timed here. Atoms count as bonded within 1.22 times the sum of their covalent radii plus 0.1 Å, and hollows of different stacking aren't told apart.", "search": "The learned potential PET-MAD began 18 scans and 40 guesses with the bonds half made, and refined the lowest, which it also tried at 24 other places. Another learned potential climbed from 32 copies of the lowest tops. DFT tried 3 of the lowest paths, and a lower one may exist. Moves between sites and conformers are taken to be faster than the step. One calculator jumped between all these structures, which is the likely cause of any warning on its trajectory's energy.", "known_errors": ["Against 15 barriers of small molecules on Ru, Rh, Ir and NiAl, derived from measurements (three are those of functionals that match molecular beams, one of them RPBE), the mean absolute error was 0.41 eV (46% of the mean size) in rev-vdW-DF2, 0.50 (55%) in r²SCAN+rVV10, 0.35 (39%) in optB88-vdW and 0.16 (18%) in RPBE. On average rev-vdW-DF2 put the 7 from the gas 0.56 eV (77%) too low, the 5 splittings on the surface 0.29 eV (31%) too low and the 3 recombinations 0.28 eV (22%) too high. In rev-vdW-DF2, 29 differences between them of over 0.2 eV (0.87 on average) were 58% off, and 86% had the right sign. So rev-vdW-DF2 missed our pass mark (0.2 eV and 25%, with differences under 50% off and 85% right in sign). RPBE met it. Trends between faces are barely tested. No measured case had a halogen, a precursor or a large ligand, or was on Mo or a silicide.", "A random 162 steps were searched again on PET-MAD alone, about three times as hard and from another seed. In rev-vdW-DF2 its top was over 0.1 eV lower (about 14% of a typical barrier) in 24, and that much higher in 11. Only 10 of the lower ones were converged saddles that lead to the products, and those were at most 0.5 eV lower.", "As a test of the program alone, VASP made r²SCAN+rVV10 single points on the same structures for 1099 steps of smaller fragments without spin. Its barriers differed from our DFT code's by a mean 0.004 eV (0.6% of their mean size), and by at most 0.03."], "outcome": "The top is a saddle that was converged on DFT's forces, with a negative curvature along its mode. DFT relaxations from its two sides gave the structures before and after it. Those could stop at 0.05 eV/Å, so either may be a shelf and no true minimum.", "top_above_the_reactants_eV": {"rev-vdW-DF2": 1.16, "r²SCAN+rVV10": 1.15, "optB88-vdW": 1.2, "RPBE": 1.21, "range": "0.06 eV, 5% of their mean size (0.05 eV without RPBE)"}, "reaction_energy_eV": {"rev-vdW-DF2": 0.63, "r²SCAN+rVV10": 0.54, "optB88-vdW": 0.65, "RPBE": 0.55, "range": "0.11 eV, 19% of their mean size (0.11 eV without RPBE)", "signs": "agree"}, "rates": {"about": "By transition-state theory, at kT/h over the highest in free energy of the top and the two sides, with no tunnelling, diffusion or count of equivalent paths. Where two fragments meet, a constant is per site, and is to be multiplied by both coverages. The adsorbate's atoms vibrate harmonically on a rigid slab, with imaginary modes and those under 50 cm⁻¹ raised to that, which understates the entropy of what is loosely bound.", "°C": [200, 300, 400], "forward": {"rev-vdW-DF2_zero_point_change_to_the_top_eV": -0.08, "rev-vdW-DF2_prefactor_over_the_top_at_300_°C_per_s": "7.6e+12", "log10_rate_constant_per_s": {"rev-vdW-DF2": [1.3, 3.4, 4.9], "r²SCAN+rVV10": [1.5, 3.5, 5.0], "optB88-vdW": [0.9, 3.1, 4.6], "RPBE": [0.9, 3.0, 4.5], "range": [0.6, 0.5, 0.5], "range_without_RPBE": [0.6, 0.4, 0.4]}}, "backward": {"rev-vdW-DF2_zero_point_change_to_the_top_eV": -0.02, "rev-vdW-DF2_prefactor_over_the_top_at_300_°C_per_s": "1.0e+12", "log10_rate_constant_per_s": {"rev-vdW-DF2": [6.5, 7.5, 8.2], "r²SCAN+rVV10": [5.7, 6.8, 7.6], "optB88-vdW": [6.3, 7.3, 8.0], "RPBE": [5.3, 6.4, 7.3], "range": [1.2, 1.1, 0.9], "range_without_RPBE": [0.8, 0.7, 0.6]}}}, "in_rev-vdW-DF2": {"apart": {"SiH2OC(CH3)(CHC(CH3)(O))*": "C to 1 Co and 1 Si; O to 1 Si; C to 1 Co; C to 1 Si; Si to 2 Co and 2 Si; H to 1 Co", "acac*": "O to 1 Si (×2); C to 1 Co (×2)", "SiH2*": "Si to 2 Co and 1 Si; H to 1 Co"}, "along_the_path": {"before": {"eV_against_the_top_on_the_structures_mesh": -0.48, "parting_O14–Si15_Å": 1.79, "bonded": "O to 1 Si (×2); C to 1 Co; Si to 2 Co and 2 Si; H to 1 Co"}, "top": {"eV_against_the_top_on_the_structures_mesh": 0.0, "parting_O14–Si15_Å": 2.55, "bonded": "O to 1 Si (×2); C to 1 Co (×2); H to 1 Co (×2); Si to 2 Co and 3 Si"}, "after": {"eV_against_the_top_on_the_structures_mesh": -0.15, "parting_O14–Si15_Å": 3.55, "bonded": "O to 1 Si (×2); C to 1 Co (×2); H to 1 Co (×2); Si to 3 Co and 2 Si"}}, "at_the_top": {"bonds_to_the_slab_Å": {"O6–Si(s)": [1.75], "C9–Co(s)": [2.03], "C10–Co(s)": [2.23], "H12–Co(s)": [1.79], "O14–Si(s)": [1.75], "Si15–Co(s)": [2.15, 2.21], "Si15–Si(s)": [2.57, 2.61, 2.89], "H16–Co(s)": [1.55]}, "own_bonds_Å": {"C1–C5": 1.49, "C5–O6": 1.35, "C5–C7": 1.36, "C7–C9": 1.47, "C9–C10": 1.5, "C10–H12": 1.16, "C9–O14": 1.43, "Si15–H16": 1.82, "Si15–H17": 1.49}, "bader_charge_e": -1.23, "bader_charges_e": {"C1": 0.03, "C5": 0.55, "O6": -1.33, "C7": -0.04, "C9": 0.31, "C10": -0.05, "O14": -1.27, "Si15": 1.3}, "work_function_eV": {"clean": 4.79, "with_it": 4.2}, "d_band_centre_of_the_bonded_atoms_when_clean_eV": -1.15, "largest_move_of_a_slab_atom_Å": 0.19, "wavenumbers_cm-1": "75i 90 122 144 173 205 224 233 253 266 293 324 368 381 402 450 462 502 515 566 576 587 635 748 750 788 899 931 972 997 1010 1055 1166 1192 1269 1300 1351 1385 1405 1420 1485 1560 1752 2144 2373 2901 2966 2973 3033 3055 3091", "structure_Å": "C1 0.00 0.00 3.21; H2 -0.12 0.74 4.01; H3 -0.88 0.10 2.54; H4 0.02 -1.01 3.64; C5 1.25 0.30 2.44; O6 1.23 1.50 1.83; C7 2.32 -0.54 2.37; H8 2.27 -1.53 2.83; C9 3.62 -0.13 1.81; C10 4.20 1.17 2.28; H11 3.48 1.76 2.87; H12 4.50 1.90 1.43; H13 5.14 1.02 2.82; O14 4.56 -1.21 1.78; Si15 6.97 -0.57 1.23; H16 7.05 -2.36 1.57; H17 7.24 -0.13 2.62; Si(s) 1.70 1.84 0.18; Co(s) 3.85 0.91 0.09; Si(s) 4.79 -1.41 0.05; Co(s) 6.37 0.15 -0.78; Si(s) 8.62 -0.76 -0.74; Si(s) 8.02 1.84 0.03; Co(s) 7.10 -2.35 0.01"}}, "notes": ["Past the top further bonds part, to give acac* + SiH* + H*, so the path doesn't end at the equation's products, and any backward rate follows only from detailed balance."], "run_times": ["a search for a fragment's poses with the learned potential PET-MAD (113 atoms): 1,451 s on 16 vCPUs (AMD EPYC).", "a search for a step's saddles with the learned potential PET-MAD (113 atoms): 1,643 s on 16 vCPUs (AMD EPYC).", "rev-vdW-DF2 search for a saddle and its ends in our DFT code, with the learned potential PET-MAD choosing the steps, 2 runs (113 atoms): 665 to 993 s each on 16 vCPUs (AMD EPYC).", "rev-vdW-DF2 relaxation of a slab in our DFT code (96 atoms): 26 s on 16 vCPUs (AMD EPYC).", "rev-vdW-DF2 single point on a slab in our DFT code, with a search for lower electronic states, 3 runs (96 to 113 atoms): 18 to 963 s each on 16 vCPUs (AMD EPYC).", "r²SCAN+rVV10 single point on a slab in our DFT code, with a search for lower electronic states, 2 runs (96 to 113 atoms): 173 to 238 s each on 16 vCPUs (AMD EPYC).", "optB88-vdW single point on a slab in our DFT code, with a search for lower electronic states, 2 runs (96 to 113 atoms): 42 to 78 s each on 16 vCPUs (AMD EPYC, Intel Xeon).", "RPBE single point on a slab in our DFT code, with a search for lower electronic states, 2 runs (96 to 113 atoms): 36 to 45 s each on 16 vCPUs (AMD EPYC).", "searches for saddles and their ends with a learned potential, and not DFT (113 atoms): 31 s on one shared H100.", "rev-vdW-DF2 force constants of an adsorbate by finite differences in our DFT code, 3 runs (113 atoms): 636 to 1,397 s each on 16 vCPUs (AMD EPYC)."]}